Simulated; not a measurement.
{"formula": "MnFe3Si8", "space_group": "P4/mmm", "property": "optical response and colour of a metal", "method": {"name": "r²SCAN", "program": "dft", "known_error": "In our tests on 21 metals, its reflectance near 633 nm missed the measured one by 4 percentage points in the median, but by 19 to 28 in copper, TiN and AuAl₂, and in an earlier test by 38 in VN."}, "notes": ["The spectrum is that of independent particles, without local fields or spin–orbit coupling. The free electrons' damping isn't calculated, but taken as 0.1 eV. The transitions between bands are smeared by 0.1 eV, and their lifetimes, which would smooth peaks and dips, are left out.", "A reflectance is a flat surface's at normal incidence, and the colour is that of its mirror reflection in daylight. They and ε are means over polarisations. The film is free-standing and has that mean ε, and the sunlight is AM1.5G. The sphere is far smaller than the wavelength, and a value for a range is a mean over photon energy.", "These are the figures of the magnetic order that is given, and can change much with that order. The plasma energy and colour can be far off if the moments are false.", "The lowest plasmon is taken as the first energy at which ε₁ rises through zero with an ε₂ under 2, or under 5 if that zero is sharp.", "The remaining notes are on the crystal's structure and ground state.", "r²SCAN puts the magnetic metals Cr, Fe and Co too low in energy beside many of their compounds, so one that has been made can seem unstable, most of all where that element is among its competing phases.", "r²SCAN can give a metal moments that are too large, or that the real one lacks, and can choose the wrong order."], "caution": "The crystal's structure or ground state is in some doubt; see the notes after the results.", "values": {"unscreened_plasma_energy_of_free_electrons_eV": 2.15, "least_unscreened_plasma_energy_over_polarisations_eV": 1.76, "polarisation_of_plasmon_and_onset": "across c", "lowest_plasmon_eV": null, "interband_onset_eV": null, "reflectance_percent": {"450 nm": 43, "550 nm": 45, "633 nm": 43, "650 nm": 43}, "permittivity_at_633_nm": {"ε1": 18, "ε2": 14}, "interband_ε2": {"0.5 eV": 28, "0.75 eV": 20, "1 eV": 12, "1.25 eV": 8.8, "1.5 eV": 7.9, "2 eV": 15, "3 eV": 12, "5 eV": 18}, "colour_CIELAB": {"L*": 72, "a*": -1, "b*": 1, "C*": 2}, "sunlight_absorbed_by_an_opaque_piece_percent": 58, "daylight_through_a_10_nm_film_percent": 26, "width_of_hyperbolic_range_eV": 0.0, "absorption_of_a_small_sphere_in_water_um2_per_um3": {"400 to 700 nm": 7.9, "700 to 1350 nm": 4.6}, "mean_interband_ε2_from_800_to_2500_nm": 14}, "structure": {"cell": {"a": 2.699, "c": 20.408}, "sites": [["Mn", "1a", 0, 0, 0], ["Fe", "1b", 0, 0, 0.5], ["Fe", "2g", 0, 0, 0.2508], ["Si", "2h", 0.5, 0.5, 0.0681], ["Si", "2h", 0.5, 0.5, 0.1831], ["Si", "2h", 0.5, 0.5, 0.318], ["Si", "2h", 0.5, 0.5, 0.4326]], "relaxed_in": "r²SCAN", "starting_structure": "a calculated one from the Materials Project"}, "ground_state": {"method": "r²SCAN", "program": "dft", "energy_above_hull_meV_per_atom": 67, "magnetic_order": "ferromagnetic", "kind_of_order_is_decided_in_this_method": false}, "notes_on_the_results": {"notes": ["The free electrons' plasma energy is 2.15 eV (2.3 across c and 1.8 along c). The plasmon is given for light polarised across c, where the crystal conducts best. That polarisation's ε₁ first rises through zero at 0.50 eV, but with an ε₂ of 25 that is too damped to count as a plasmon. That polarisation has no plasmon up to 21 eV.", "Up to 8 eV, the mean ε₂ of the transitions between bands has local peaks of 16 at 2.2 eV and 20 at 5.9 eV. For light polarised across c, the ε₂ of the transitions between bands is already over 1 at 0.3 eV, the lowest energy that is looked at, so no onset is given.", "At 633 nm, by axis, ε is 21 + 19i across c and 12 + 4.4i along c. Depending on the polarisation, it reflects 49% across c and 32% along c, a contrast of 17 points.", "Between 0.5 and 5 eV, a small sphere of it in water absorbs with its most prominent peak at 1.04 eV, where its cross-section for each volume is 5.4 μm² per μm³ and ε is 0.47 + 11i for the polarisation that absorbs most. By 5 eV that cross-section has risen further, to 24. The sphere's plasmon needs ε₁ near −3.5 and a small ε₂.", "From 0.50 eV to 1.02 eV, ε₁ is negative for one polarisation and positive for another, and that is the widest of several such stretches. But to count as hyperbolic it has to be larger in size than ε₂ in both, and no such range is 0.05 eV wide. Within that stretch it comes nearest at 0.80 eV, where ε is 8.0 + 17i across c and −8.2 + 21i along c.", "The remaining notes are on the crystal's structure and ground state.", "The magnetic order is undecided, since the lowest states are too close to rank with confidence."]}, "run_times": {"this_property": ["r²SCAN single point with independent-particle optics (12 atoms, 676 k-points, 68 empty bands, spin-polarised): 15 min on 16 vCPUs (AMD EPYC)."]}}